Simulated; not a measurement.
{"formula": "Mo", "space_group": "Im-3m", "property": "optical response and colour of a metal", "method": {"name": "r²SCAN", "program": "dft", "known_error": "In our tests on 21 metals, its reflectance near 633 nm missed the measured one by 4 percentage points in the median, but by 19 to 28 in copper, TiN and AuAl₂, and in an earlier test by 38 in VN."}, "notes": ["The spectrum is that of independent particles, without local fields or spin–orbit coupling. The free electrons' damping isn't calculated, but taken as 0.1 eV. The transitions between bands are smeared by 0.1 eV, and their lifetimes, which would smooth peaks and dips, are left out.", "A reflectance is a flat surface's at normal incidence, and the colour is that of its mirror reflection in daylight. They and ε are means over polarisations. The film is free-standing and has that mean ε, and the sunlight is AM1.5G. The sphere is far smaller than the wavelength, and a value for a range is a mean over photon energy.", "The lowest plasmon is taken as the first energy at which ε₁ rises through zero with an ε₂ under 2, or under 5 if that zero is sharp. The strongest peak of energy loss can lie far higher. Over 8 eV ε₁ often grazes zero, so the plasmon can be many eV wide, and another zero could have counted. Its energy hasn't been tested against measurement."], "values": {"unscreened_plasma_energy_of_free_electrons_eV": 8.67, "lowest_plasmon_eV": 11.18, "interband_onset_eV": null, "reflectance_percent": {"450 nm": 60, "550 nm": 59, "633 nm": 60, "650 nm": 59}, "permittivity_at_633_nm": {"ε1": 3.9, "ε2": 33}, "interband_ε2": {"0.5 eV": 10, "0.75 eV": 17, "1 eV": 20, "1.25 eV": 18, "1.5 eV": 21, "2 eV": 32, "3 eV": 25, "5 eV": 19}, "colour_CIELAB": {"L*": 82, "a*": -1, "b*": 0, "C*": 1}, "sunlight_absorbed_by_an_opaque_piece_percent": 34, "daylight_through_a_10_nm_film_percent": 13, "absorption_of_a_small_sphere_in_water_um2_per_um3": {"400 to 700 nm": 8.7, "700 to 1350 nm": 4.6}, "mean_interband_ε2_from_800_to_2500_nm": 18}, "measured": ["The measured plasma energy is 7.46 eV, by Drude fit to optical constants (assessed by Ordal et al., Applied Optics, 1985).", "Measured: plasma energy 5.78 eV (from infrared Drude fit, optical).", "Measured: plasma energy 7.2 eV (295 K, Drude fit)."], "structure": {"cell": {"a": 3.151}, "sites": [["Mo", "2a", 0, 0, 0]], "relaxed_in": "r²SCAN", "starting_structure": "a measured one from the Crystallography Open Database"}, "ground_state": {"method": "r²SCAN", "program": "dft", "energy_above_hull_meV_per_atom": 0, "magnetic_order": "none"}, "notes_on_the_results": {"notes": ["The mean ε₁ first rises through zero at 1.49 eV, but with an ε₂ of 24 that is too damped to count as a plasmon. The lowest zero that is sharp, or has little loss, is the plasmon at 11.18 eV.", "Up to 8 eV, the mean ε₂ of the transitions between bands has local peaks of 33 at 2.4 eV, 32 at 4.5 eV and 5.7 at 7.8 eV. It is already over 1 at 0.3 eV, the lowest energy that is looked at, so no onset is given. A clear window, in which it stays under 1 just above the plasmon, is looked for only where the plasmon lies under 5 eV.", "Between 0.5 and 5 eV, a small sphere of it in water absorbs with its most prominent peak at 4.12 eV, where its cross-section for each volume is 18 μm² per μm³ and ε is 0.18 + 25i. The sphere's plasmon needs ε₁ near −3.5 and a small ε₂."]}, "run_times": {"this_property": ["r²SCAN single point with independent-particle optics (1 atom, 16×16×16 k-mesh, 11 empty bands): 17 s on 4 vCPUs (AMD EPYC)."]}}